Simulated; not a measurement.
{"formula": "Zr3Se", "space_group": "Pnma", "property": "electric field gradients and quadrupole couplings", "method": {"name": "r²SCAN", "program": "dft", "known_error": "In our tests on 74 crystals, 83 quadrupole couplings of various elements lay typically 10% from the measured ones, and within 25% four times in five, though small ones can be far off."}, "notes": ["The gradients are for atoms at rest. Vzz is the tensor's principal value of largest size. A coupling is the size of eQVzz/h, for the isotope's tabulated quadrupole moment Q (Stone, IAEA, INDC(NDS)-0833, 2021). A site's number counts its element's sites in the structure's order."], "caution": "Some of these results are doubtful; see the notes after them.", "structure": {"cell": {"a": 6.708, "b": 8.734, "c": 5.679}, "sites": [["Zr", "4c", 0.0233, 0.25, 0.1267], ["Zr", "8d", 0.1995, 0.0402, 0.6282], ["Se", "4c", 0.3956, 0.25, 0.9047]], "relaxed_in": "r²SCAN", "starting_structure": "a calculated one from the Alexandria database"}, "values": {"sites": {"Zr1": {"Vzz_1e21_V_per_m2": 7.41, "asymmetry": 0.38, "Vzz_axis": "along c", "isotope": "91Zr", "quadrupole_coupling_size_MHz": 31.5, "highest_NQR_line_MHz": 9.21}, "Zr2": {"Vzz_1e21_V_per_m2": 6.06, "asymmetry": 0.33, "Vzz_axis": "towards a neighbouring Se", "isotope": "91Zr", "quadrupole_coupling_size_MHz": 25.8, "highest_NQR_line_MHz": 7.58}, "Se": {"Vzz_1e21_V_per_m2": -4.59, "asymmetry": 0.39}}}, "ground_state": {"method": "r²SCAN", "program": "dft", "energy_above_hull_meV_per_atom": 9, "magnetic_order": "none"}, "notes_on_the_results": {"notes": ["At Se, a coarser mesh of k-points may change the gradient by up to a quarter, or by 0.04 × 10²¹ V/m² where it is small."]}, "run_times": {"this_property": ["r²SCAN single point with electric field gradients, 2 runs (16 atoms): 13 s (280 k-points) and 19 s (560 k-points) on 16 vCPUs (AMD EPYC)."]}}